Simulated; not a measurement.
{"formula": "ZnIn2SnCl6", "space_group": "P1", "property": "relaxed structure and formation energy", "method": {"name": "r²SCAN+rVV10", "program": "dft"}, "notes": ["The values with spin–orbit coupling rest on a further run, with no atom moved. All the others leave it out.", "The hull is built from a list of measured and predicted phases of these elements, in the same method. Most of those were relaxed by a learned potential and then loosely by DFT, which in a few left the potential's cell as it was.", "A label such as In1 counts that element's sites, in the structure's order.", "The formation energy is relative to hcp Zn, fcc In, grey Sn and Cl₂ molecules.", "Our list of phases has no other structure of this formula, so none was compared.", "The gap of a halide in r²SCAN+rVV10 is typically 25 to 35% too narrow, by our tests."], "caution": "Some of these results are doubtful; see the notes after them.", "values": {"formation_energy_eV_per_atom": -1.16, "energy_above_hull_meV_per_atom": 58, "cohesive_energy_eV_per_atom": 2.99, "band_gap_eV": 2.64, "gap_is_direct": false, "least_direct_gap_eV": 2.73, "density_g_per_cm3": 3.68, "volume_Å3_per_atom": 28.29, "magnetic_order": "none", "formation_energy_with_spin_orbit_eV_per_atom": -1.154, "band_gap_with_spin_orbit_eV": 2.55, "least_direct_gap_with_spin_orbit_eV": 2.63, "dimensions_of_bonding": 3, "is_polar": true, "nearest_neighbours_Å": {"Zn–Cl": 2.23, "Sn–Cl": 2.47, "In–Cl": 2.84}, "neighbours": {"Zn": "4 Cl at 2.23 to 2.30 Å [ZnCl₄ tetrahedron, angles 100 to 112°]", "In1": "7 Cl at 2.88 to 3.48 Å and 1 Sn at 3.68 Å", "In2": "6 Cl at 2.84 to 3.32 Å and 1 Sn at 3.44 Å [1 more Cl at 3.94 Å]", "Sn": "4 Cl (3 at 2.47 to 2.71 and 1 at 3.08 Å) and 2 In at 3.44 and 3.68 Å [SnCl₄, with angles of 77 to 174°; 1 more Cl at 3.48 Å]", "Cl1": "1 Zn at 2.30 Å, 1 Sn at 2.71 Å (Zn–Cl–Sn 127°) and 1 In at 3.11 Å", "Cl2": "1 Zn at 2.29 Å, 2 In at 2.92 and 3.08 Å and 1 Sn at 3.08 Å", "Cl3": "1 Zn at 2.23 Å and 3 In (1 at 3.22, 1 at 3.32 and 1 at 3.37 Å)", "Cl4": "1 Sn at 2.63 Å and 3 In (1 at 2.84, 1 at 3.43 and 1 at 3.48 Å)", "Cl5": "1 Sn at 2.47 Å and 2 In at 3.10 and 3.39 Å", "Cl6": "1 Zn at 2.24 Å and 2 In at 2.88 and 3.26 Å"}, "shortest_distances_of_other_pairs_Å": {"Zn–In": 3.99}, "lowest_mixture_of_other_formulas": [{"formula": "InCl3", "space_group": "C2/m", "share_of_atoms": 0.333, "formation_energy_eV_per_atom": -1.461, "structure_is_by_analogy": true}, {"formula": "ZnCl2", "space_group": "P4_2/nmc", "share_of_atoms": 0.3, "formation_energy_eV_per_atom": -1.424, "structure_is_from": "the Materials Project"}, {"formula": "In7Cl9", "space_group": "Pa-3", "share_of_atoms": 0.267, "formation_energy_eV_per_atom": -1.137, "structure_is_from": "the Materials Project"}, {"formula": "Sn", "share_of_atoms": 0.1}], "energy_above_that_mixture_meV_per_atom": 58}, "structure": {"cell": {"a": 6.398, "b": 8.257, "c": 7.109, "alpha": 54.06, "beta": 68.64, "gamma": 75.66}, "sites": [["Zn", "1a", 0, 0, 0], ["In", "1a", 0.2829, 0.2296, 0.2118], ["In", "1a", 0.7211, 0.7794, 0.78], ["Sn", "1a", 0.4403, 0.5126, 0.387], ["Cl", "1a", 0.1096, 0.3202, 0.802], ["Cl", "1a", 0.0912, 0.8542, 0.3519], ["Cl", "1a", 0.1971, 0.8543, 0.8009], ["Cl", "1a", 0.7014, 0.1981, 0.4279], ["Cl", "1a", 0.6056, 0.5278, 0.6399], ["Cl", "1a", 0.6303, 0.9917, 0.0719]], "relaxed_in": "r²SCAN+rVV10", "before_relaxation": {"source": "a calculated one from the Alexandria database", "space_group": "P1", "cell": {"a": 7.353, "b": 7.573, "c": 7.748, "alpha": 63.77, "beta": 61.68, "gamma": 77.15}, "sites": [["Zn", "1a", 0, 0, 0], ["In", "1a", 0.3086, 0.2306, 0.2295], ["In", "1a", 0.7409, 0.8821, 0.6772], ["Sn", "1a", 0.395, 0.5598, 0.5367], ["Cl", "1a", 0.0687, 0.3297, 0.8761], ["Cl", "1a", 0.1001, 0.8434, 0.2703], ["Cl", "1a", 0.1549, 0.8972, 0.7247], ["Cl", "1a", 0.5953, 0.2895, 0.396], ["Cl", "1a", 0.5994, 0.4815, 0.7529], ["Cl", "1a", 0.6536, 0.9376, 0.1404]]}}, "notes_on_the_results": {"notes": ["DFT reaches this structure both by itself and after a learned potential has taken the relaxation's first steps. No distortion of lower symmetry was looked for, except any that an order of spins or orbitals brings, so the crystal may be unstable against one.", "The crystal's relaxation moved far from the starting structure.", "Through its 4 Cl, Zn shares edges with 2 In, and corners with 4 In and 2 Sn. Through its 7 Cl, In1 shares a face with 1 In, edges with 1 Zn, 1 In and 1 Sn, and corners with 2 Zn, 4 In and 3 Sn. Through its 6 Cl, In2 shares a face with 1 In, edges with 1 Zn and 1 In, and corners with 2 Zn, 4 In (In–Cl–In 91 to 156°) and 3 Sn. Through its 4 Cl, Sn shares an edge with 1 In, and corners with 2 Zn and 6 In.", "No moments survive from a start with parallel spins.", "The band gap is indirect, from a point near k = (0.33, 0.02, 0.09) to a point near k = (0.61, 0.15, 0.38). The least direct gap lies at a point near k = (0.49, 0.09, 0.21). Here k is in the reciprocal axes of the conventional cell."], "on_the_method": {"known_error": "On compounds with a large volume per atom in our tests, it missed measured formation enthalpies by 0.06 eV per atom and volumes by 1.7% on average. Its competing phases and elements may have used any of our builds. Put on one zero, their energies agreed within 0.13 meV per atom in nine of ten, but about one magnetic run in fifty ended in another state."}}, "run_times": {"relaxation_and_ground_state": ["The learned potential PET-MAD, first guess at the structure, which DFT may not use (10 atoms): 14 s on 4 vCPUs (AMD EPYC).", "r²SCAN+rVV10 single point (10 atoms, 36 k-points, spin-polarised): 16 s on 16 vCPUs (Intel Xeon).", "r²SCAN+rVV10 single point, 2 runs (10 atoms, 3×3×3 k-mesh): 12 s and 33 s (spin-polarised) on 4 vCPUs (Intel Xeon).", "r²SCAN+rVV10 relaxation, 6 runs (10 atoms): from 8 s (36 k-points, 2 steps) to 36 s (36 k-points, 15 steps) on 16 vCPUs (Intel Xeon), summing to 1.9 min.", "r²SCAN+rVV10 single point with band energies, 3 runs (10 atoms, 36 k-points): from 10 s (bands at 45 k-points) to 22 s (bands at 156 k-points) on 16 vCPUs (Intel Xeon), summing to 46 s.", "r²SCAN+rVV10 single point with band energies (10 atoms, 36 k-points, bands at 15 k-points): 25 s on 4 vCPUs (Intel Xeon).", "r²SCAN+rVV10+SOC single point with band energies (10 atoms, 3×3×3 k-mesh, bands at 14 k-points): 15 s on 16 vCPUs (Intel Xeon).", "Together these used 57 vCPU-minutes."]}}